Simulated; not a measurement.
{"formula": "Mn6NiRh5", "space_group": "Immm", "property": "electric field gradients and quadrupole couplings", "method": {"name": "r²SCAN", "program": "dft", "known_error": "In our tests on 74 crystals, none a known magnet or with a U, 83 quadrupole couplings lay typically 10% from the measured ones, but small ones can be far off, and in four salts with nearly degenerate d orbitals Fe's Mössbauer splittings were mostly 1.6 to 3 times too large."}, "notes": ["The gradients are those of the magnetic state, whose order, uneven filling of the orbitals or slight distortion can give a site a gradient or an asymmetry that the structure's symmetry forbids. An NQR line leaves out the hyperfine field of that order, which would split it.", "The remaining notes are on the crystal's structure and ground state.", "r²SCAN can give a metal moments that are too large, or that the real one lacks, and can choose the wrong order.", "r²SCAN's large moments on Mn made several metals' volumes over 5% too large in our tests."], "caution": "Some of these results are doubtful; see the notes after them.", "values": {"sites": null}, "structure": {"cell": {"a": 4.258, "b": 6.023, "c": 12.758}, "sites": [["Mn", "4g", 0, 0.2461, 0], ["Mn", "8l", 0, 0.2524, 0.3352], ["Ni", "2b", 0, 0.5, 0.5], ["Rh", "2c", 0.5, 0.5, 0], ["Rh", "4i", 0, 0, 0.1655], ["Rh", "4j", 0.5, 0, 0.3337]], "relaxed_in": "r²SCAN", "starting_structure": "a calculated one from the Alexandria database"}, "ground_state": {"method": "r²SCAN", "program": "dft", "energy_above_hull_meV_per_atom": 0, "magnetic_order": "ferromagnetic", "kind_of_order_is_decided_in_this_method": false}, "notes_on_the_results": {"notes": ["The gradients are for atoms at rest. Vzz is the tensor's principal value of largest size, in 10²¹ V/m², and η its asymmetry. C_Q is the size of eQVzz/h, for ⁵⁵Mn, which has spin 5/2 and Q = +330 mb (Stone, IAEA, INDC(NDS)-0833, 2021). A site's number counts its element's sites in the structure's order. None is given as a value, since a gradient at Mn didn't settle.", "The gradient at Mn1 didn't settle, since its Vzz of about +0.11 changes by 0.04 on a coarser mesh of k-points.", "At Mn2, Vzz = +0.32 along its bonds to Ni and Rh and η = 0.10, so ⁵⁵Mn has C_Q = 2.57 MHz and its highest NQR line at 0.771 MHz. A coarser mesh of k-points changes it by 13%.", "By Löwdin's projections, Mn2's d orbitals hold 5.54 electrons, and dxy + dx²−y² − (dxz + dyz)/2 − dz² is −0.02, with z along the axis of Vzz. These counts move charge from anions to cations, so they compare only between sites with like neighbours, and to about 0.03 electron. A positive imbalance makes Vzz more positive, but uneven p orbitals, which aren't counted, often outweigh it.", "Vzz at other sites: Ni −0.33, Rh1 +1.63, Rh2 −0.63, Rh3 −0.29. Vzz at Ni, Rh2 and Rh3 is unsure, since it changes much with the k-points.", "At another element's site that isn't called unsure, a coarser mesh of k-points may change the gradient by up to a quarter, or by 0.04 × 10²¹ V/m² where it is small.", "The remaining notes are on the crystal's structure and ground state.", "The magnetic order is undecided, since the lowest states are too close to rank with confidence."]}, "run_times": {"this_property": ["r²SCAN single point with electric field gradients, 2 runs (12 atoms, spin-polarised): 46 s (1,125 k-points) and 1.8 min (540 k-points) on 16 vCPUs.", "r²SCAN single point (12 atoms, 540 k-points, spin-polarised): 30 s on 16 vCPUs (AMD EPYC).", "Together these used 50 vCPU-minutes."]}}